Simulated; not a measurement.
{"formula": "Ba2PdOsO6", "space_group": "C2/m", "property": "electric field gradients and quadrupole couplings", "method": {"name": "r²SCAN", "program": "dft", "known_error": "These runs use the DFT code's usual PAW data, as the ground state did."}, "notes": ["The gradients are for atoms at rest. Vzz is the tensor's principal value of largest size. A coupling is the size of eQVzz/h, for the isotope's tabulated quadrupole moment Q (Stone, IAEA, INDC(NDS)-0833, 2021). A site's number counts its element's sites in the structure's order.", "Spin–orbit coupling is left out, which can move the gradients at and beside Os. In our tests it moved some heavy elements' by next to nothing, and Bi's in Bi₂Se₃ by over half.", "We haven't compared a gradient at Os with measurement, so the known error doesn't cover it.", "The gradients are those of the magnetic state, whose order, uneven filling of the orbitals or slight distortion can give a site a gradient or an asymmetry that the structure's symmetry forbids. Where it makes a site's atoms differ, the largest is given. An NQR line leaves out the hyperfine field of that order, which would split it.", "The gradient at Os depends on how its open d shell is filled, which spin–orbit coupling, left out here, can change. In our tests on four salts of Fe with nearly degenerate d orbitals, the splittings were mostly 1.6 to 3 times too large.", "The remaining notes are on the crystal's structure and ground state.", "Without a U, r²SCAN can turn an insulating oxide or halide with moments into a metal.", "The magnetic orders were compared without spin–orbit coupling, which is strong on Os, and can change which is lowest.", "r²SCAN can give a metal moments that are too large, or that the real one lacks, and can choose the wrong order."], "caution": "Some of these results are doubtful; see the notes after them.", "values": {"sites": {"Ba": {"Vzz_1e21_V_per_m2": 8.6, "asymmetry": 0.76, "isotope": "137Ba", "quadrupole_coupling_size_MHz": 49.1, "highest_NQR_line_MHz": 26.8}, "Pd": {"Vzz_1e21_V_per_m2": null}, "Os": {"Vzz_1e21_V_per_m2": -33.3, "asymmetry": 0.02, "Vzz_axis": "towards a neighbouring O", "isotope": "189Os", "quadrupole_coupling_size_MHz": 693, "highest_NQR_line_MHz": 347}, "O1": {"Vzz_1e21_V_per_m2": 4.95, "asymmetry": 0.07, "isotope": "17O", "quadrupole_coupling_size_MHz": 3.06, "highest_NQR_line_MHz": 0.917}, "O2": {"Vzz_1e21_V_per_m2": 8.64, "asymmetry": 0.24, "isotope": "17O", "quadrupole_coupling_size_MHz": 5.35, "highest_NQR_line_MHz": 1.59}}}, "structure": {"cell": {"a": 11.032, "b": 5.43, "c": 5.235, "beta": 109.92}, "sites": [["Ba", "4i", 0.2315, 0, 0.7192], ["Pd", "2a", 0, 0, 0], ["Os", "2d", 0, 0.5, 0.5], ["O", "4i", 0.3227, 0, 0.2526], ["O", "8j", 0.0539, 0.2518, 0.3025]], "relaxed_in": "r²SCAN", "starting_structure": "a calculated one from the Alexandria database"}, "ground_state": {"method": "r²SCAN", "program": "dft", "energy_above_hull_meV_per_atom": 47, "magnetic_order": "antiferromagnetic"}, "notes_on_the_results": {"notes": ["In 10²¹ V/m², Vzz comes out as −10.8 (asymmetry 0.05) at Pd. That isn't given as a value, since it's what is left of large parts that cancel, on which our codes have disagreed.", "By Löwdin's projections in the DFT code, Os's d orbitals hold 5.62 electrons, and dxy + dx²−y² − (dxz + dyz)/2 − dz² is −0.34, with z along the axis of Vzz. These counts move charge from anions to cations, so they compare only between sites with like neighbours, and to about 0.03 electron. A positive imbalance makes Vzz more positive, but uneven p orbitals, which aren't counted, often outweigh it.", "At Ba, O1 and O2, a coarser mesh of k-points may change the gradient by up to a quarter, or by 0.04 × 10²¹ V/m² where it is small."]}, "run_times": {"this_property": ["r²SCAN single point with electric field gradients (20 atoms, 720 k-points, spin-polarised): 5.0 min on 16 vCPUs (Intel Xeon).", "r²SCAN single point with electric field gradients on a coarser k-mesh as a check (20 atoms, 324 k-points, spin-polarised): 64 s on 16 vCPUs (Intel Xeon).", "r²SCAN single point (20 atoms, 320 k-points, spin-polarised): 1.7 min on 16 vCPUs (Intel Xeon).", "Together these used 2.1 vCPU-hours."]}}